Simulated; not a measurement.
{"material": "amorphous Ge₂₃Te₆₀Se₁₇", "family": "selector and phase-change alloys", "design": {"base": "Te", "second": "Ge", "second_percent": 23, "third": "Se", "third_percent": 17, "fourth": null, "fourth_percent": 0}, "nominal_atomic_percent": {"Ge": 23.0, "Se": 17.0, "Te": 60.0}, "method": "One cell of this glass, which learned potentials quenched from the melt and DFT then relaxed. One cell's values scatter about the glass's. The melts were cooled under a load, which was chosen to bring six trial glasses near their measured densities. So fast a quench leaves more disorder than a real glass has, and the composition may really crystallise or unmix. VASP then calculated the cells in r²SCAN+rVV10 at one k-point, without spin. A cell counts as relaxed if no force is over 0.15 eV/Å. A learned potential proposes how the ions follow a strain or a field, and directions in which it slides are pinned. That can leave one cell's modulus a fifth too high. The moduli are Voigt's averages, an upper bound. Neighbours are counted within 0.4 Å of the sum of their covalent radii but not across four-membered rings, and their means are over the atoms. The mean bond length averages each kind of bond's median. The formation energy is from the elements' crystals and molecules, whose runs had their own cutoff and k-meshes, with no correction. The electrons' responses are plain r²SCAN's. The spectrum is of independent electrons on a finer mesh, with the empty bands raised by HSE06's shift. Tauc's line is fitted where α is 100,000 to 400,000 per cm. The index is at 1550 nm, from that spectrum alone. The index leaves out the defects' absorption, below the Tauc gap or under 0.25 eV in r²SCAN. A nearly gapless cell's index can be a fifth from the others'.", "check_against_measurements": {"summary": "Against measurements on chalcogenide films and glasses, this method's mean error, and its root-mean-square error in a change, were: density 3% low and 4% (32 cases, and 1 with no value); Young's modulus 14% low and 20% (32 cases); index 7% high and 11% (18 cases); dielectric constant κ 4% high and 24% (8 cases, and 2 with no value); Tauc gap 22% low and 29% (27 cases). Over amorphous materials of all sorts, they were 1% high and 2% for 50 bond lengths, and 1% high and 13% for 53 coordination numbers. Between like materials the Tauc gap did no better than predicting no change. There were too few cases to judge dielectric constant κ. No formation energy or thermal conductivity was compared.", "properties": {"density": {"bar": "met", "least_change_taken_as_resolved": "10%"}, "Young's modulus": {"bar": "missed, with an error in a change of 20%, against a bar of 13% and 44% for predicting no change", "least_change_taken_as_resolved": "22%"}, "refractive index": {"bar": "missed, with an error in a change of 11%, against a bar of 3.5% and 22% for predicting no change", "least_change_taken_as_resolved": "13%"}, "mean bond length": {"bar": "missed, with an error in a change of 2.7% among films, against a bar of 2% and 22% for predicting no change", "least_change_taken_as_resolved": "4%"}, "mean coordination number": {"bar": "missed, with an error in a change of 13% (15% among films), against a bar of 10% and 69% for predicting no change", "least_change_taken_as_resolved": "17%"}}, "failed": {"Tauc gap, between like materials": "an error in a change of 29%, against a bar of 9% and 24% for predicting no change"}}, "atoms_in_the_cell": {"Ge": 23, "Se": 17, "Te": 60}, "density_g_per_cm3": 5.081, "youngs_modulus_gpa": 16.763, "mean_coordination": 2.56, "mean_bond_length_angstrom": 2.617, "formation_energy_ev_per_atom": 0.01, "refractive_index": 3.662, "tauc_gap_ev": 0.815, "bulk_modulus_gpa": 13.723, "shear_modulus_gpa": 6.465, "hse06_gap_between_levels_at_gamma_ev": 1.009, "failures": ["It gave no response to a field. The electrons didn't reach self-consistency."], "structure_from_the_learned_potential": {"cubic_cell_side_angstrom": 15.072, "positions_angstrom": {"Ge": [[3.493, 5.697, 11.867], [14.492, 2.921, 1.312], [1.202, 11.686, 4.549], [0.253, 6.378, 2.898], [14.824, 4.205, 7.993], [9.351, 1.149, 10.867], [6.01, 13.292, 14.043], [2.364, 1.296, 8.439], [8.935, 3.918, 1.764], [1.764, 4.267, 10.824], [11.901, 5.358, 2.449], [11.199, 11.305, 3.292], [7.846, 4.539, 11.807], [11.41, 10.149, 6.686], [12.013, 4.755, 5.917], [6.838, 14.466, 2.575], [6.154, 1.74, 9.783], [8.965, 12.69, 6.01], [6.301, 13.547, 8.293], [3.187, 14.005, 0.81], [2.561, 7.092, 14.57], [2.92, 14.69, 5.618], [0.324, 14.568, 2.435]], "Se": [[8.907, 14.06, 1.408], [10.589, 2.619, 0.569], [3.432, 12.479, 4.68], [9.679, 6.126, 2.247], [2.665, 14.044, 8.078], [3.659, 5.01, 14.159], [14.166, 5.693, 6.269], [8.716, 13.54, 8.206], [8.263, 2.149, 8.839], [5.78, 14.53, 10.385], [12.725, 10.174, 4.73], [11.836, 3.483, 3.925], [1.744, 5.295, 8.692], [9.082, 10.316, 6.166], [12.61, 11.652, 1.449], [13.082, 7.162, 3.353], [14.918, 13.682, 4.603]], "Te": [[12.887, 4.165, 9.774], [14.867, 12.655, 7.837], [5.855, 10.95, 8.356], [3.25, 11.974, 11.614], [12.077, 13.27, 11.574], [12.505, 14.646, 14.109], [12.022, 0.588, 10.083], [13.128, 0.701, 1.936], [6.685, 12.863, 4.765], [14.622, 4.923, 11.996], [13.544, 8.516, 11.768], [10.764, 13.701, 4.445], [4.61, 2.61, 7.793], [4.229, 8.999, 0.199], [3.865, 14.678, 13.475], [12.46, 4.325, 0.045], [9.557, 10.032, 10.296], [0.898, 3.868, 3.393], [5.818, 1.991, 3.058], [11.839, 14.98, 7.299], [10.808, 11.664, 14.532], [5.503, 7.487, 6.431], [5.725, 0.164, 6.26], [5.865, 2.827, 12.126], [10.81, 8.308, 12.049], [6.731, 4.235, 0.433], [9.759, 9.249, 0.204], [5.318, 12.471, 1.41], [0.619, 10.297, 6.685], [13.599, 1.918, 12.91], [11.207, 2.903, 7.527], [8.963, 12.201, 11.964], [5.469, 9.489, 4.463], [11.458, 7.948, 8.078], [1.891, 7.878, 4.218], [2.813, 4.643, 5.526], [14.56, 10.57, 13.361], [6.4, 11.152, 12.655], [2.155, 7.957, 12.149], [10.183, 6.656, 6.002], [0.915, 12.731, 0.689], [3.309, 10.491, 9.203], [8.969, 10.018, 2.76], [5.238, 7.161, 10.575], [0.103, 6.956, 0.373], [0.486, 12.371, 11.538], [4.663, 4.81, 3.513], [0.84, 1.913, 14.408], [7.701, 6.198, 13.829], [0.314, 1.868, 6.977], [7.99, 14.999, 14.282], [12.128, 12.061, 8.345], [5.994, 8.126, 2.094], [6.878, 5.512, 5.156], [1.119, 10.055, 2.549], [8.442, 2.562, 3.938], [2.59, 0.974, 2.348], [7.348, 5.748, 9.561], [2.054, 1.684, 10.958], [10.213, 3.518, 11.846]]}}, "structure_relaxed_by_dft": {"cubic_cell_side_angstrom": 15.163, "positions_angstrom": {"Ge": [[3.549, 5.833, 11.928], [14.473, 2.711, 1.231], [1.433, 11.612, 4.585], [15.144, 6.582, 2.554], [14.866, 4.423, 8.078], [9.399, 1.09, 10.869], [6.101, 13.313, 14.283], [2.362, 1.435, 8.512], [8.867, 3.89, 1.75], [1.817, 4.367, 10.936], [11.861, 5.367, 2.478], [11.341, 11.253, 3.329], [7.901, 4.427, 11.93], [11.524, 10.258, 6.833], [12.074, 4.914, 5.983], [6.996, 14.498, 2.498], [6.111, 1.848, 9.883], [9.087, 12.887, 6.005], [6.434, 13.85, 8.278], [3.38, 13.863, 1.465], [2.404, 7.303, 14.584], [2.834, 14.919, 5.631], [0.232, 14.554, 2.644]], "Se": [[9.151, 14.405, 1.396], [10.598, 2.532, 0.707], [3.518, 12.703, 4.658], [9.619, 6.09, 2.268], [2.49, 14.309, 8.053], [3.455, 5.18, 14.258], [14.247, 5.845, 6.255], [8.869, 13.918, 8.116], [8.285, 2.239, 8.961], [5.937, 14.656, 10.421], [12.862, 10.237, 4.877], [11.846, 3.563, 4.042], [1.775, 5.36, 8.778], [9.214, 10.525, 6.278], [12.747, 11.608, 1.461], [12.942, 7.309, 3.214], [15.083, 13.504, 4.788]], "Te": [[12.963, 4.315, 9.869], [0.994, 11.161, 8.703], [5.656, 11.354, 7.97], [3.152, 12.784, 11.92], [11.995, 13.389, 11.525], [12.22, 14.892, 13.887], [12.114, 0.547, 9.955], [13.143, 0.647, 2.224], [6.811, 13.041, 4.791], [14.805, 4.967, 12.203], [13.675, 9.131, 11.252], [10.907, 13.685, 4.349], [4.585, 2.749, 7.741], [4.274, 9.011, 0.156], [3.906, 14.757, 14.007], [12.475, 4.242, 0.105], [9.472, 10.105, 10.431], [0.647, 4.086, 2.99], [5.74, 1.883, 2.922], [12.247, 14.406, 7.421], [10.931, 11.771, 14.716], [5.044, 7.533, 6.36], [5.725, 0.329, 6.26], [5.945, 2.737, 12.378], [11.099, 8.562, 12.028], [6.668, 4.366, 0.43], [9.918, 9.299, 0.204], [5.971, 12.224, 1.432], [1.171, 9.682, 6.37], [13.682, 2.038, 12.884], [11.458, 3.077, 7.648], [8.9, 12.311, 12.022], [5.413, 9.493, 4.419], [11.326, 8.009, 8.145], [1.91, 7.727, 3.764], [2.678, 3.625, 5.499], [14.733, 10.844, 13.177], [6.372, 11.248, 12.72], [2.211, 8.108, 12.103], [10.23, 6.787, 5.937], [0.906, 12.805, 0.824], [3.587, 10.621, 9.664], [9.102, 10.018, 2.747], [5.434, 7.161, 10.718], [15.017, 7.286, 0.062], [0.45, 13.092, 11.769], [4.525, 4.596, 3.72], [0.759, 1.631, 14.54], [7.76, 6.19, 13.867], [0.196, 2.017, 7.183], [7.954, 0.028, 14.431], [12.752, 11.889, 8.53], [5.85, 7.997, 2.126], [6.652, 5.567, 5.317], [1.257, 10.24, 2.374], [8.233, 2.583, 3.933], [2.192, 1.122, 2.388], [7.261, 5.435, 9.599], [2.256, 1.779, 11.065], [10.263, 3.411, 12.018]]}}, "run_times": ["melt and quench on a learned NEP in LAMMPS, and an anneal on PET-MAD-S 1.6, 6 runs (100 atoms): 1,023 to 1,561 s each on 4 vCPUs (AMD EPYC).", "r²SCAN+rVV10 relaxation in VASP, 6 runs (100 atoms): 924 to 3,063 s each on 16 vCPUs (AMD EPYC, Intel Xeon).", "r²SCAN response to a field in VASP, 2 runs (100 atoms): 3,524 to 11,043 s each on 16 vCPUs (AMD EPYC).", "r²SCAN+rVV10 force constants in VASP, 2 runs (100 atoms): 782 to 824 s each on 16 vCPUs (AMD EPYC).", "r²SCAN+rVV10 elastic constants in VASP, 6 runs (100 atoms): 967 to 1,757 s each on 16 vCPUs (AMD EPYC, Intel Xeon).", "HSE06 levels in VASP, 4 runs (100 atoms): 238 to 324 s each on 16 vCPUs (AMD EPYC).", "r²SCAN optical spectrum in VASP, 4 runs (100 atoms): 603 to 1,152 s each on 16 vCPUs (AMD EPYC).", "r²SCAN response to a field in VASP, with no result, 2 runs: 134 to 8,214 s each on 16 vCPUs (AMD EPYC)."]}